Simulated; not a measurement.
{"formula": "AgGeF5", "space_group": "C2/c", "property": "Bader charges", "method": {"name": "r²SCAN, with Bader's analysis of the density", "program": "our DFT code", "known_error": "In our tests on over 100 crystals, our DFT code's and VASP's mean charges of an element differed by 0.01 e in the median, and by about 0.3 e at most, in perchlorates, where our DFT code's match a calculation with all the electrons."}, "notes": ["A Bader charge is not an oxidation state: in a salt it's usually smaller, and in an alloy it also counts how the atoms share the space.", "Our own script averages the atoms' charges, and gives any maximum of the density on a bond between two like atoms of a non-metal or metalloid to those atoms.", "The remaining notes are on the crystal's structure and ground state.", "r²SCAN puts Cu's and Ag's filled d levels too high, so such a compound's gap is typically 1 to 2 eV too narrow, and can close."], "values": {"mean_charges_e": {"Ag": 0.86, "Ge": 2.79, "F": -0.73}, "mean_basin_volumes_Å3": {"Ag": 19.5, "Ge": 5.5, "F": 13.8}}, "structure": {"cell": {"a": 8.559, "b": 9.719, "c": 6.117, "beta": 125.13}, "sites": [["Ag", "4e", 0, 0.1296, 0.25], ["Ge", "4c", 0.25, 0.25, 0], ["F", "4e", 0, 0.6821, 0.25], ["F", "8f", 0.1588, 0.0887, 0.0122], ["F", "8f", 0.2378, 0.3068, 0.2651]], "relaxed_in": "r²SCAN", "starting_structure": "a calculated one from the Alexandria database"}, "ground_state": {"method": "r²SCAN", "program": "our DFT code", "energy_above_hull_meV_per_atom": 0, "magnetic_order": "none"}, "notes_on_the_results": {"notes": ["The basins leave out 10% of the cell, where the density is under 0.001 electrons per bohr³."]}, "run_times": {"this_property": ["Our DFT code, r²SCAN single point with Bader charges (14 atoms, 168 k-points): 29 s on 4 vCPUs (AMD EPYC)."]}}